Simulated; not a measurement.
{"formula": "Sc6SbSe4", "space_group": "Cmcm", "property": "electric field gradients and quadrupole couplings", "method": {"name": "r²SCAN", "program": "dft", "known_error": "In our tests on 74 crystals, none a known magnet or with a U, 83 quadrupole couplings lay typically 10% from the measured ones, but small ones can be far off, and in four salts with nearly degenerate d orbitals Fe's Mössbauer splittings were mostly 1.6 to 3 times too large."}, "notes": ["The gradients are for atoms at rest. Vzz is the tensor's principal value of largest size. A coupling is the size of eQVzz/h, for the isotope's tabulated quadrupole moment Q (Stone, IAEA, INDC(NDS)-0833, 2021). A site's number counts its element's sites in the structure's order.", "Spin–orbit coupling is left out, which can move the gradients at and beside Sb. In our tests it moved some heavy elements' by next to nothing, and Bi's in Bi₂Se₃ by over half.", "The gradients are those of the magnetic state, whose order, uneven filling of the orbitals or slight distortion can give a site a gradient or an asymmetry that the structure's symmetry forbids. Where it makes a site's atoms differ, the largest is given. An NQR line leaves out the hyperfine field of that order, which would split it."], "caution": "Some of these results are doubtful; see the notes after them.", "values": {"sites": {"Sc1": {"Vzz_1e21_V_per_m2": -1.29, "asymmetry": 0.03, "isotope": "45Sc", "quadrupole_coupling_size_MHz": 6.84, "highest_NQR_line_MHz": 1.47}, "Sc2": {"Vzz_1e21_V_per_m2": 1.32, "asymmetry": 0.62, "isotope": "45Sc", "quadrupole_coupling_size_MHz": 7.01, "highest_NQR_line_MHz": 1.44}, "Sc3": {"Vzz_1e21_V_per_m2": 1.1, "asymmetry": 0.06, "isotope": "45Sc", "quadrupole_coupling_size_MHz": 5.86, "highest_NQR_line_MHz": 1.25}, "Sc4": {"Vzz_1e21_V_per_m2": -1.3, "asymmetry": 0.15, "isotope": "45Sc", "quadrupole_coupling_size_MHz": 6.93, "highest_NQR_line_MHz": 1.48}, "Sb": {"Vzz_1e21_V_per_m2": -8.44, "asymmetry": 0.89, "Vzz_axis": "along a", "isotope": "121Sb", "quadrupole_coupling_size_MHz": 111, "highest_NQR_line_MHz": 29.8}, "Se1": {"Vzz_1e21_V_per_m2": -2.89, "asymmetry": 0.12}, "Se2": {"Vzz_1e21_V_per_m2": 1.93, "asymmetry": 0.83}}}, "structure": {"cell": {"a": 3.858, "b": 12.604, "c": 19.372}, "sites": [["Sc", "4a", 0, 0, 0], ["Sc", "4c", 0, 0.1597, 0.25], ["Sc", "8f", 0, 0.2628, 0.6022], ["Sc", "8f", 0, 0.4531, 0.1648], ["Sb", "4c", 0, 0.8309, 0.25], ["Se", "8f", 0, 0.0893, 0.1237], ["Se", "8f", 0, 0.3581, 0.0387]], "relaxed_in": "r²SCAN", "starting_structure": "a calculated one from the Alexandria database"}, "ground_state": {"method": "r²SCAN", "program": "dft", "energy_above_hull_meV_per_atom": 43, "magnetic_order": "ferromagnetic", "kind_of_order_is_decided_in_this_method": false}, "notes_on_the_results": {"notes": ["By Löwdin's projections, Sb's p orbital along the axis of Vzz holds 1.36 electrons, and the two across it 1.35 each on average. These counts move charge from anions to cations, so they compare only between sites with like neighbours, and to about 0.03 electron. In our tests an imbalance of under 0.2 electron followed the gradient poorly.", "At Sc1, Sc2, Sc3, Sc4, Se1 and Se2, a coarser mesh of k-points may change the gradient by up to a quarter, or by 0.04 × 10²¹ V/m² where it is small.", "Where the asymmetry is near 1, Vzz's sign and axis say little.", "The remaining notes are on the crystal's structure and ground state.", "The magnetic order is undecided, since the lowest states are too close to rank with confidence. DFT often gives a metal weak moments that the real one lacks, so this one's may not be real."]}, "run_times": {"this_property": ["r²SCAN single point with electric field gradients, 2 runs (22 atoms, spin-polarised): 1.9 min (216 k-points) and 2.5 min (480 k-points) on 16 vCPUs (AMD EPYC).", "r²SCAN single point (22 atoms, 216 k-points, spin-polarised): 2.2 min on 16 vCPUs (AMD EPYC).", "Together these used 1.8 vCPU-hours."]}}